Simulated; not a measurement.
{"formula": "NiV4S8", "space_group": "P6_3/mmc", "property": "relaxed structure and formation energy", "method": {"name": "r²SCAN", "program": "dft", "known_error": "On magnetic metals in our tests, it missed measured formation enthalpies by 0.08 eV per atom and volumes by 2% on average. Its competing phases and elements may have used any of our builds. Put on one zero, their energies agreed within 0.13 meV per atom in nine of ten, but about one magnetic run in fifty ended in another state."}, "notes": ["A learned potential took the relaxation's first steps, and DFT finished it. No distortion of lower symmetry was looked for, except any that an order of spins or orbitals brings, so the crystal may be unstable against one.", "The hull is built from a list of measured and predicted phases of these elements, in the same method. Most of those were relaxed by a learned potential and then loosely by DFT, which in a few left the potential's cell as it was.", "In our tests the cohesive energies of 22 transition metals missed by 0.4 eV per atom on average, and a compound carries its elements' errors in proportion.", "A label such as V1 counts that element's sites, in the structure's order.", "The formation energy is relative to ferromagnetic fcc Ni, bcc V and orthorhombic S₈.", "r²SCAN can give a metal moments that are too large, or that the real one lacks, and can choose the wrong order."], "caution": "Some of these results are doubtful; see the notes after them.", "structure": {"cell": {"a": 6.41, "c": 11.897}, "sites": [["Ni", "2a", 0, 0, 0], ["V", "2b", 0, 0, 0.25], ["V", "6h", 0.4964, 0.9928, 0.25], ["S", "4f", "1/3", "2/3", 0.1259], ["S", "12k", 0.1663, 0.3326, 0.6267]], "relaxed_in": "r²SCAN", "before_relaxation": {"source": "a guess, made by putting other elements into another crystal's structure, and relaxing or resizing it with learned potentials", "space_group": "P6_3/mmc", "cell": {"a": 6.405, "c": 11.514}, "sites": [["Ni", "2a", 0, 0, 0], ["V", "2b", 0, 0, 0.25], ["V", "6h", 0.4909, 0.9818, 0.25], ["S", "4f", "1/3", "2/3", 0.1184], ["S", "12k", 0.1667, 0.3334, 0.6247]]}}, "values": {"formation_energy_eV_per_atom": -1.013, "energy_above_hull_meV_per_atom": 39, "cohesive_energy_eV_per_atom": 4.63, "band_gap_eV": 0.0, "states_at_fermi_level_per_eV_per_atom": 0.12, "unenhanced_sommerfeld_coefficient_mJ_per_K2_per_mol_of_atoms": 0.28, "density_g_per_cm3": 4.07, "volume_Å3_per_atom": 16.28, "magnetic_order": "antiferromagnetic", "kind_of_order_is_decided_in_this_method": false, "net_moment_μB_per_formula_unit": 0.0, "dimensions_of_bonding": 3, "is_polar": false, "nearest_neighbours_Å": {"V–S": 2.34, "Ni–S": 2.38}, "neighbours": {"Ni": "6 S at 2.38 Å and 2 V at 2.97 Å [NiS₆ octahedron, angles 84 to 96°]", "V1": "6 S at 2.36 Å, 2 Ni at 2.97 Å and 6 V at 3.21 Å [VS₆ trigonal prism]", "V2": "6 S (2 at 2.34 and 4 at 2.38 Å) and 6 V (2 at 3.14, 2 at 3.21 and 2 at 3.27 Å) [VS₆ trigonal prism]", "S1": "3 V at 2.34 Å", "S2": "3 V (1 at 2.36 and 2 at 2.38 Å) and 1 Ni at 2.38 Å"}, "lowest_mixture_of_other_formulas": [{"formula": "V5S8", "space_group": "C2/m", "share_of_atoms": 0.667, "formation_energy_eV_per_atom": -1.2, "structure_is_from": "the Materials Project"}, {"formula": "Ni3V2S8", "space_group": "Pbam", "share_of_atoms": 0.333, "formation_energy_eV_per_atom": -0.757, "structure_is_by_analogy": true}], "energy_above_that_mixture_meV_per_atom": 39}, "notes_on_the_results": {"notes": ["The states at the Fermi level are averaged over about 0.1 eV. Its bands overlap so little that this average may be what gives it most of them, so they and the Sommerfeld coefficient are only rough.", "Through its 6 S, Ni shares faces with 2 V, and corners with 12 V. Through its 6 S, V1 shares faces with 2 Ni, and edges with 6 V. Through its 6 S, V2 shares edges with 6 V, and corners with 4 Ni.", "Another structure of this formula, one from the Materials Project in space group C2/m, lies 17 meV per atom below the crystal. That structure has a formation energy of −1.030 eV per atom and 17.0 Å³ per atom, and is listed with 13 atoms in its primitive cell. On its own mesh of k-points, that structure's gap is 0.2 eV in r²SCAN (a full calculation may find another magnetic order, and a gap that differs by about 1 eV). The Materials Project or the COD lists a sample in that space group.", "The relaxed crystal is itself among the listed phases, one built by analogy with a form of NiNb₄S₈.", "The magnetic order is undecided, since the lowest states are too close to rank with confidence.", "In its magnetic order, a distortion shifts atoms by up to 0.04 Å, which is averaged out in the structure that is given. Before that averaging, 1/3 of V2 has 6 S (2 at 2.35 and 4 at 2.38 Å) and 2/3 has 6 S (2 at 2.33, 2 at 2.36 and 2 at 2.39 Å).", "It has no gap, as the valence and conduction bands overlap, by at least 0.04 eV.", "Its bands, in r²SCAN, touch or overlap only slightly, and that functional can close a real gap."]}, "run_times": {"relaxation_and_ground_state": ["The learned potential PET-OMat, first guess at the structure, which DFT may not use (26 atoms): 10 s on 4 vCPUs (Intel Xeon).", "r²SCAN single point, 2 runs (26 atoms): 18 s (75 k-points, light settings) and 34 s (32 k-points, spin-polarised) on 4 vCPUs (Intel Xeon).", "r²SCAN single point, 17 runs (spin-polarised): from 8 s (26 atoms, 75 k-points, light settings) to 2.6 min (52 atoms, 160 k-points) on 16 vCPUs, summing to 14 min.", "r²SCAN relaxation, 6 runs (spin-polarised): from 52 s (26 atoms, 144 k-points, 6 steps) to 3.1 min (104 atoms, 30 k-points, 5 steps) on 16 vCPUs, summing to 10 min.", "r²SCAN single point (26 atoms, 32 k-points, spin-polarised): 3.9 min on 4 vCPUs (Intel Xeon).", "r²SCAN single point with band energies, 3 runs (52 atoms, 160 k-points, spin-polarised): from 74 s (bands at 29 k-points) to 3.6 min (bands at 84 k-points) on 16 vCPUs, summing to 6.7 min.", "Together these used 8.5 vCPU-hours."]}}